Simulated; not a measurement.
{"formula": "Hf3GeO8", "space_group": "I-42m", "property": "core-level shift in X-ray photoemission", "of": {"line": "Ge 3d", "reference": "germanium, in space group 227"}, "method": {"name": "r²SCAN without spin–orbit coupling, with a core electron taken out of one atom in a supercell of 96 atoms, and the valence electrons relaxed (ΔSCF). Our own script subtracts the reference crystal's result", "program": "VASP 6.6.1, with our DFT code and pydefect 0.10.1 for a charged supercell's images", "known_error": "In our tests on 16 lines of oxides with a gap, 11 shifts were 0.4 to 1.5 eV above the measured ones, by 1.1 on average, and the others, which were Ti's and those of the narrow-gap Bi₂O₂Se, were up to 0.8 below them."}, "notes": ["The hole leaves the supercell charged. The screening part includes a correction of +0.45 eV for its periodic images, with the electrons' permittivity of 4.3 to 4.6 that our DFT code gives in r²SCAN.", "Where Ge is bonded to oxygen or fluorine, as here, its line is less sure than usual. In our tests on oxides, a second code's shifts differed from VASP's by 0.3 to 0.5 eV.", "Counted from the valence band's top, as the known error's measurements of such crystals are too, a shift tells as much of that top as of the atom's charge. Counted from the Fermi level, as most spectra are, the line would lie higher by up to that top's real distance from the conduction band. The top is r²SCAN's, whose error differs between kinds of state, so a small shift between two crystals with unlike tops may be the functional's.", "The reference is counted from its valence band's top, so the shift is higher than it would be from its Fermi level, by up to its gap. The reference's hole is corrected for its periodic images, and that is subtracted with it.", "A positive shift is a higher binding energy than the reference's. The initial-state part is from the level's depth in the ground state, and the screening part is positive where the hole is screened less well than in the reference. Satellites, vibrations and surfaces are left out.", "The level's depth is from the crystal's own cell, and the screening part from two runs of the supercell with the same settings, with the hole and without. There the hole's atom is a species of its own, and the others may have softer PAW files.", "The reference was calculated at its measured structure.", "The remaining notes are on the crystal's structure and ground state.", "The gap in r²SCAN is typically 20 to 30% too narrow, by our tests."], "values": {"binding_energy_from_the_valence_band_top_eV": 28.66, "binding_energy_shift_eV": -0.7, "initial_state_part_eV": -1.68, "screening_part_eV": 0.98, "counted_from": "the valence band's top", "reference_counted_from": "the valence band's top"}, "structure": {"cell": {"a": 4.984, "c": 10.442}, "sites": [["Hf", "2a", 0, 0, 0], ["Hf", "4d", 0, 0.5, 0.25], ["Ge", "2b", 0, 0, 0.5], ["O", "8i", 0.1966, 0.1966, 0.1599], ["O", "8i", 0.2148, 0.2148, 0.4113]], "relaxed_in": "r²SCAN", "starting_structure": "a calculated one from the Materials Project"}, "ground_state": {"method": "r²SCAN", "program": "our DFT code", "energy_above_hull_meV_per_atom": 12, "magnetic_order": "none"}, "run_times": {"this_property": ["Our DFT code, r²SCAN DFPT permittivity and Born charges with their ground state (12 atoms, 75 k-points, further k-points of its own for the field's response): 18 s on 4 vCPUs (AMD EPYC).", "pydefect, image-charge correction, 2 runs: 1 to 3 s each on 4 vCPUs.", "Our DFT code, r²SCAN DFPT permittivity and Born charges with their ground state (2 atoms, 9×9×9 k-mesh, further k-points of its own for the field's response): 6 s on 4 vCPUs (AMD EPYC).", "Its runs, timed or not, include those on its reference."]}}